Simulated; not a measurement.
{"formula": "Ru2ZrIn", "space_group": "Fm-3m", "property": "relaxed structure and formation energy", "method": {"name": "r²SCAN", "program": "dft", "known_error": "On alloys and other crystals with few anions or none in our tests, it missed measured formation enthalpies by 0.05 eV per atom and volumes by 1.5% on average. Its competing phases and elements may have used one too. Put on one zero, their energies agreed within 0.13 meV per atom in nine of ten, but about one magnetic run in fifty ended in another state."}, "notes": ["A learned potential took the relaxation's first steps, and DFT finished it. No distortion of lower symmetry was looked for, except any that an order of spins or orbitals brings, so the crystal may be unstable against one.", "The hull is built from a list of measured and predicted phases of these elements, in the same method. Most of those were relaxed by a learned potential and then loosely by DFT, which in a few left the potential's cell as it was.", "In our tests the cohesive energies of 22 transition metals missed by 0.4 eV per atom on average, and a compound carries its elements' errors in proportion.", "The states at the Fermi level are averaged over about 0.1 eV.", "The formation energy is relative to hcp Ru, ω-Zr (lower in r²SCAN than its usual form) and tetragonal In.", "Our list of phases has no other structure of this formula, so none was compared."], "structure": {"cell": {"a": 6.45}, "sites": [["Ru", "8c", 0.25, 0.25, 0.25], ["Zr", "4a", 0, 0, 0], ["In", "4b", 0.5, 0.5, 0.5]], "relaxed_in": "r²SCAN", "before_relaxation": {"source": "a calculated one from the Alexandria database", "space_group": "Fm-3m", "cell": {"a": 6.496}, "sites": [["Ru", "8c", 0.25, 0.25, 0.25], ["Zr", "4a", 0, 0, 0], ["In", "4b", 0.5, 0.5, 0.5]]}}, "values": {"formation_energy_eV_per_atom": -0.452, "energy_above_hull_meV_per_atom": 24, "cohesive_energy_eV_per_atom": 5.62, "band_gap_eV": 0.0, "states_at_fermi_level_per_eV_per_atom": 0.98, "unenhanced_sommerfeld_coefficient_mJ_per_K2_per_mol_of_atoms": 2.3, "density_g_per_cm3": 10.1, "volume_Å3_per_atom": 16.77, "magnetic_order": "none", "dimensions_of_bonding": 3, "is_polar": false, "nearest_neighbours_Å": {"Ru–In": 2.79, "Ru–Zr": 2.79}, "neighbours": {"Ru": "4 In at 2.79 Å, 4 Zr at 2.79 Å and 6 Ru at 3.23 Å", "Zr": "8 Ru at 2.79 Å and 6 In at 3.23 Å", "In": "8 Ru at 2.79 Å and 6 Zr at 3.23 Å"}, "lowest_mixture_of_other_formulas": [{"formula": "Zr3Ru4In", "space_group": "R-3m", "share_of_atoms": 0.667, "formation_energy_eV_per_atom": -0.633, "structure_is_from": "Alexandria"}, {"formula": "RuIn3", "space_group": "P4_2/mnm", "share_of_atoms": 0.222, "formation_energy_eV_per_atom": -0.243, "structure_is_from": "the Materials Project"}, {"formula": "Ru", "share_of_atoms": 0.111}], "energy_above_that_mixture_meV_per_atom": 24}, "notes_on_the_results": {"notes": ["The relaxed crystal is itself among the listed phases, one built by analogy with a form of Ru₂ZrAl.", "No lower state came from starting with parallel or opposed spins."]}, "run_times": {"relaxation_and_ground_state": ["The learned potential PET-MAD, first guess at the structure, which DFT may not use (4 atoms): 8 s on 4 vCPUs (Intel Xeon).", "r²SCAN single point, 15 runs: from 5 s (4 atoms, 8×8×8 k-mesh, light settings) to 15 s (8 atoms, 256 k-points, spin-polarised, light settings) on 4 vCPUs (AMD EPYC), summing to 2.3 min.", "r²SCAN relaxation, 2 runs (4 atoms, 4 steps): 7 s (8×8×8 k-mesh) and 12 s (15×15×15 k-mesh) on 4 vCPUs (AMD EPYC).", "r²SCAN single point with band energies (4 atoms, 9×9×9 k-mesh, bands at 132 k-points): 8 s on 4 vCPUs (AMD EPYC).", "Together these used 11 vCPU-minutes."]}}